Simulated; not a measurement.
{"material": "amorphous Si₇₇Y₂₃ oxynitride with 17% N", "nominal_atomic_percent": {"N": 10.79, "O": 52.68, "Si": 28.13, "Y": 8.4}, "how_its_cells_were_made": "The learned potential PET-MAD-S 1.6 cooled 6 melts of about 99 atoms (starting temperature 3900 to 4400 K) at 85 to 96 K/ps, with its pressure corrected to DFT's, to 45% of their starting temperature, and then to 300 K in a few ps. VASP, in r²SCAN+rVV10 without spin, then relaxed each glass's atoms and volume at 0 K. Springs kept the hot anions from pairing. So fast a quench leaves more disorder than a real glass has, and the composition may really crystallise or unmix.", "cell": "Number 5 of 6. One cell's values scatter about the glass's.", "atoms_in_the_cell": {"N": 11, "O": 53, "Si": 28, "Y": 9}, "structure": {"method": "A learned potential's quench, last relaxed in r²SCAN+rVV10 by our DFT code.", "cubic_cell_side_angstrom": 11.054, "positions_angstrom": {"N": [[0.6, 7.14, 4.0], [2.53, 7.18, 10.06], [6.16, 3.35, 10.68], [3.39, 2.78, 10.89], [7.02, 1.67, 4.88], [10.07, 5.02, 5.16], [0.56, 7.3, 1.1], [6.27, 9.31, 0.79], [2.66, 6.3, 1.82], [4.33, 4.37, 1.48], [6.3, 0.61, 10.04]], "O": [[2.6, 9.16, 8.22], [9.32, 1.92, 6.23], [7.24, 5.98, 9.54], [0.39, 7.76, 8.7], [0.09, 9.72, 3.96], [10.35, 1.82, 8.8], [0.16, 3.58, 6.99], [9.01, 10.73, 5.11], [1.63, 3.44, 2.01], [0.25, 8.75, 6.34], [1.27, 9.64, 10.49], [4.67, 8.69, 3.16], [8.4, 4.6, 0.45], [9.99, 0.24, 0.44], [7.36, 0.1, 7.04], [9.28, 6.87, 10.92], [3.17, 0.52, 8.93], [2.5, 8.87, 4.97], [4.38, 5.29, 9.93], [4.78, 7.32, 8.37], [9.04, 7.5, 4.86], [9.22, 7.54, 7.42], [7.14, 3.04, 2.3], [3.65, 2.06, 2.56], [9.57, 6.29, 2.58], [7.11, 2.52, 8.17], [7.16, 9.24, 8.83], [7.53, 5.81, 6.4], [8.33, 2.05, 0.22], [4.21, 0.05, 0.93], [4.54, 3.37, 5.85], [2.77, 5.64, 7.81], [5.92, 0.69, 2.72], [8.47, 0.8, 2.61], [5.34, 6.87, 1.41], [3.52, 10.9, 3.6], [7.04, 8.57, 6.27], [0.35, 2.78, 4.3], [10.2, 2.65, 1.88], [1.83, 2.74, 8.69], [0.79, 0.86, 2.71], [1.06, 1.04, 6.78], [9.58, 4.92, 9.0], [7.1, 8.05, 3.07], [9.95, 9.97, 8.31], [9.65, 8.81, 1.66], [1.83, 4.73, 5.25], [2.17, 8.84, 2.49], [4.56, 9.6, 9.93], [4.43, 5.94, 3.81], [4.64, 2.5, 8.67], [5.02, 10.24, 7.38], [1.18, 5.0, 10.71]], "Si": [[3.85, 10.13, 8.58], [3.64, 6.39, 8.96], [6.13, 2.16, 9.45], [8.1, 7.28, 6.25], [8.18, 0.87, 5.8], [0.85, 8.6, 4.87], [1.78, 6.33, 0.32], [3.14, 3.15, 1.5], [3.29, 9.31, 3.61], [4.64, 4.05, 10.9], [7.44, 3.35, 0.71], [6.64, 9.69, 7.41], [8.62, 5.55, 10.18], [5.88, 8.31, 2.09], [0.4, 4.11, 5.36], [5.47, 10.54, 11.01], [0.55, 2.46, 2.68], [4.34, 0.64, 2.42], [4.26, 5.89, 2.24], [1.69, 8.54, 9.44], [0.52, 2.1, 7.83], [9.93, 7.25, 1.29], [3.17, 2.09, 9.36], [1.5, 7.28, 2.53], [9.33, 1.4, 1.31], [10.41, 8.59, 7.71], [7.11, 1.66, 3.21], [10.06, 6.35, 4.16]], "Y": [[0.75, 5.23, 8.68], [8.61, 9.37, 3.45], [6.15, 7.71, 10.05], [8.81, 0.36, 9.38], [3.81, 5.27, 5.74], [8.68, 4.05, 7.06], [11.03, 0.62, 5.03], [5.41, 1.76, 6.55], [0.5, 10.01, 1.35]]}}, "density": {"method": "The volume that VASP's r²SCAN+rVV10 gave after the learned potential's quench.", "known_error": "It was 4% from the measured density (root mean square) in 45 oxide glasses and dense films.", "g_per_cm3": 3.18}, "thermal_conductivity": {"method": "Calculated by the harmonic theory of Allen and Feldman, in r²SCAN+rVV10 without spin, by our plane-wave PAW DFT code. That relaxed the cell's atoms again at its volume, to 0.003 eV/Å, and found its force constants by perturbation theory, at 500 eV and Γ. They were interpolated to 4×4×4 wavevectors, with the long-ranged forces of the Born charges. A mode's diffusivity sums its couplings to the others by the heat flux, and we gave that sum's delta function a Gaussian's standard deviation of 1.4 meV, which is four spacings of the lower half of the modes. The modes have Bose–Einstein statistics, and the structure is frozen at every temperature. Anharmonicity, the long free paths of sound waves, any electrons' heat and a film's interfaces are left out.", "known_error": "It usually reads low, and it failed its check on films. For about 55 bulk oxide glasses at room temperature, it gave a median 0.8 of the measured value, and 0.65 to 1.1 for eight in ten. About a quarter of those were measured as diffusivities, which we multiplied by our own heat capacities. For 19 oxide and nitride films the median was 0.8 too, but that range was 0.5 to 1.6, and it predicted the changes between one laboratory's films no better than assuming none. In–Zn and In–Ga–Zn oxides read 0.45 to 0.75, and no oxide of Hf or Zr could be checked. Other temperatures are nearly unchecked, and the cold values can be much lower still, as Si₃N₄'s was at 100 K.", "at_300_k_w_per_m_k": 0.782, "along_x_y_and_z_at_300_k_w_per_m_k": [0.823, 0.769, 0.755], "by_temperature_w_per_m_k": {"100 K": 0.391, "150 K": 0.541, "200 K": 0.647, "250 K": 0.724, "300 K": 0.782, "400 K": 0.862, "500 K": 0.911, "600 K": 0.944}}, "dielectric_response": {"method": "Perturbation theory in r²SCAN+rVV10 by our DFT code, on a shifted 2×2×2 mesh, with the ions' part from the harmonic modes at Γ. One soft mode can dominate that part in a cell.", "known_error": "These weren't themselves checked against measurements. In 356 oxide cells both constants were a median 2% above those of a method in VASP, whose static constant erred by about 25% against measured oxides. That one was 1.6 to 1.8 times too high for five of nine films with much La or Zr, and only 0.4 to 0.6 of the four highest measured constants, those of Nb₂O₅, SrTa₂O₆, LaLuO₃ and a bismuth borate.", "electronic_dielectric_constant": 2.88, "static_dielectric_constant": 8.06, "mean_born_charges_e": {"N": -2.14, "O": -1.86, "Si": 3.2, "Y": 3.65}}, "run_times": ["r²SCAN+rVV10 relaxation, perturbation theory with a field and Allen–Feldman sums in our DFT code (101 atoms): 477 s on 16 vCPUs (AMD EPYC)."]}